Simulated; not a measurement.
{"formula": "Nb2RhIrSn2", "space_group": "Pm", "property": "Mössbauer parameters", "of": {"nucleus": "193Ir"}, "method": {"name": "r²SCAN", "program": "dft", "known_error": "These runs use's own PAW data, which differ from the ground state's."}, "notes": ["Spin–orbit coupling is left out, which can move the gradients at and beside Ir and Sn. In our tests it moved some heavy elements' by next to nothing, and Bi's in Bi₂Se₃ by over half.", "The remaining notes are on the crystal's structure and ground state.", "In an intermetallic compound, boride, carbide or silicide of a transition metal, the gap in r²SCAN can be too wide as well as too narrow."], "structure": {"cell": {"a": 7.575, "b": 4.373, "c": 14.502, "beta": 100.02}, "sites": [["Nb", "1a", 0, 0, 0], ["Nb", "1a", 0.2492, 0, 0.7493], ["Nb", "1a", 0.4988, 0, 0.4987], ["Nb", "1a", 0.7495, 0, 0.2492], ["Nb", "1b", 0.0013, 0.5, 0.4998], ["Nb", "1b", 0.2508, 0.5, 0.2499], ["Nb", "1b", 0.5007, 0.5, 1], ["Nb", "1b", 0.7512, 0.5, 0.7497], ["Rh", "1a", 0.0626, 0, 0.1874], ["Rh", "1a", 0.5628, 0, 0.6868], ["Rh", "1a", 0.8125, 0, 0.4366], ["Rh", "1b", 0.563, 0.5, 0.1875], ["Ir", "1a", 0.3129, 0, 0.9373], ["Ir", "1b", 0.0624, 0.5, 0.6868], ["Ir", "1b", 0.3125, 0.5, 0.4366], ["Ir", "1b", 0.8128, 0.5, 0.9374], ["Sn", "1a", 0.1216, 0, 0.3734], ["Sn", "1a", 0.3755, 0, 0.1262], ["Sn", "1a", 0.6245, 0, 0.8731], ["Sn", "1a", 0.8715, 0, 0.623], ["Sn", "1b", 0.1256, 0.5, 0.8748], ["Sn", "1b", 0.3786, 0.5, 0.6254], ["Sn", "1b", 0.6281, 0.5, 0.3743], ["Sn", "1b", 0.8759, 0.5, 0.1263]], "relaxed_in": "r²SCAN", "starting_structure": "a calculated one from the Open Quantum Materials Database"}, "values": {"sites": {"Ir1": {"isomer_shift_mm_per_s": 1.09, "quadrupole_splitting_mm_per_s": 0.17, "Vzz_1e21_V_per_m2": 1.01, "asymmetry": 0.66, "Vzz_axis": "along its bonds to Nb and Sn"}, "Ir2": {"isomer_shift_mm_per_s": 1.13, "quadrupole_splitting_mm_per_s": -0.14, "Vzz_1e21_V_per_m2": -0.91, "asymmetry": 0.34, "Vzz_axis": "at 34° to its shortest bond (to Nb)"}, "Ir3": {"isomer_shift_mm_per_s": 1.16, "quadrupole_splitting_mm_per_s": -0.13, "Vzz_1e21_V_per_m2": -0.8, "asymmetry": 0.58, "Vzz_axis": "at 49° to its shortest bond (to Nb)"}, "Ir4": {"isomer_shift_mm_per_s": 1.11, "quadrupole_splitting_mm_per_s": 0.13, "Vzz_1e21_V_per_m2": 0.75, "asymmetry": 0.8, "Vzz_axis": "along its bonds to Nb and Sn"}}, "mean_isomer_shift_mm_per_s": 1.13}, "ground_state": {"method": "r²SCAN", "program": "dft", "energy_above_hull_meV_per_atom": 0, "magnetic_order": "none"}, "notes_on_the_results": {"notes": ["The parameters are for atoms at rest. Velocities are for the γ ray of 73 keV. The splitting has the sign of eQVzz, for the ground level's tabulated quadrupole moment Q of +751 mb (Stone, IAEA, INDC(NDS)-0833, 2021). A site's number counts its element's sites in the structure's order.", "By Löwdin's projections in the DFT code, Ir1's d orbitals hold 8.00 electrons, and dxy + dx²−y² − (dxz + dyz)/2 − dz² is 0.00, with z along the axis of Vzz; Ir2's d orbitals hold 8.00 electrons, and dxy + dx²−y² − (dxz + dyz)/2 − dz² is 0.00, with z along the axis of Vzz; Ir3's d orbitals hold 7.99 electrons, and dxy + dx²−y² − (dxz + dyz)/2 − dz² is −0.01, with z along the axis of Vzz. These counts move charge from anions to cations, so they compare only between sites with like neighbours, and to about 0.03 electron. A positive imbalance makes Vzz more positive, but uneven p orbitals, which aren't counted, often outweigh it.", "The isomer shift is against Ir metal, from the density at the nucleus by a straight line that is fitted to the measured shifts of 7 sites. So few sites make the known error itself unsure, and five of them are complex ions, which we calculated in salts of our own choice."]}, "run_times": {"this_property": ["r²SCAN single point with electric field gradients (24 atoms, 80 k-points): 3.2 min on 4 vCPUs (Intel Xeon).", "r²SCAN single point (24 atoms, 80 k-points): 52 s on 16 vCPUs (AMD EPYC).", "Together these used 27 vCPU-minutes."]}}